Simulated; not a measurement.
{"formula": "Cd2SiTe4", "space_group": "I-42m", "property": "spin–orbit splittings at the band edges", "method": {"name": "r²SCAN with spin–orbit coupling", "program": "dft", "known_error": "In our tests on 11 semiconductors with no atom heavier than tellurium, r²SCAN's split-off energies were typically 5% under the measured ones (in Carrier and Wei, arXiv:cond-mat/0403409), while its gaps are usually too narrow, and its spin splittings have had only one test against measurement (Sakano et al., arXiv:1205.3005)."}, "notes": ["The bands, and so the gap, were made self-consistent with spin–orbit coupling, with no atom moved.", "Coordinates of k are in the reciprocal axes of the conventional cell.", "The remaining notes are on the crystal's structure and ground state.", "The gap in r²SCAN+rVV10 is typically 20 to 30% too narrow, by our tests.", "With spin–orbit coupling a gap in r²SCAN+rVV10 is usually too narrow, so it needn't be nearer the real one than the gap without."], "values": {"r²SCAN_gap_without_the_coupling_eV": 1.9, "r²SCAN_gap_with_the_coupling_eV": 1.74, "valence_top_at": "Γ", "conduction_bottom_at": "zone-boundary point k = (0, 0, 1)", "valence_spin_splitting_meV": 0, "valence_spin_splitting_coefficient_α_eV_Å": 0.09, "conduction_spin_splitting_meV": 0, "conduction_spin_splitting_coefficient_α_eV_Å": 0.13}, "structure": {"cell": {"a": 6.505, "c": 11.218}, "sites": [["Cd", "4d", 0, 0.5, 0.25], ["Si", "2a", 0, 0, 0], ["Te", "8i", 0.2431, 0.2431, 0.1038]], "relaxed_in": "r²SCAN+rVV10", "starting_structure": "a calculated one, made by putting other elements into a structure from the Materials Project or the Crystallography Open Database and relaxing it with the learned potential PET-OMat"}, "ground_state": {"method": "r²SCAN+rVV10", "program": "dft", "energy_above_hull_meV_per_atom": 12, "magnetic_order": "none"}, "notes_on_the_results": {"notes": ["Without the coupling, neither edge is a threefold level that lies clear of the other bands, so no split-off energy is given.", "Spins at the valence edge: the band's two branches lie within 1 meV of each other. Near Γ they part by 2αk, with a linear coefficient α of 0.09 eV Å across [0 0 1] and next to nothing along it. The two branches carry next to no spin.", "Spins at the conduction edge: the band's two branches lie within 1 meV of each other. Near the zone-boundary point k = (0, 0, 1) they part by 2αk, with a linear coefficient α of 0.13 eV Å across [0 0 1] and next to nothing along it. The spins turn the opposite way to k as k goes round the point, in Dresselhaus's pattern. Their component along any one axis makes up at most 50% of their squared length, with each direction of k weighted by its splitting squared. Rashba's pattern makes up 0% of the spins' squared length, with the same weights."]}, "run_times": {"this_property": ["r²SCAN single point, 2 runs (7 atoms): 10 s (36 k-points) and 20 s (200 k-points) on 4 vCPUs (Intel Xeon).", "r²SCAN single point with band energies, 2 runs (7 atoms, 36 k-points): 28 s (bands at 49 k-points) and 42 s (bands at 30 k-points) on 4 vCPUs (Intel Xeon).", "r²SCAN+SOC single point with band energies (7 atoms, 36 k-points, with a search for the band edges over many further k-points): 13 s on 16 vCPUs (AMD EPYC).", "Together these used 10 vCPU-minutes."]}}